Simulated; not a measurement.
{"step": "CH3C(O)NCH* → CH3C(O)NC* + H*", "face": "Rh(111)", "about": "Part of a network of reactions for the thermal atomic layer deposition of Rh on itself. The slab was cut from the crystal at rev-vdW-DF2's lattice (a = 3.811 Å), and is 6.6 Å thick, with its lowest 50% of atoms held. In rev-vdW-DF2's tests of this slab with Cl, CO and an adatom, a finer k-mesh than the energies' moved an energy of adsorption by up to 0.01 eV (0.6%), a wider cell (where the site was the same) by 0.04 eV (2.1%), and more held layers by 0.06 eV (3.0%), where the percentages are of those energies' mean size. The clean slab has no moment in rev-vdW-DF2, but r²SCAN+rVV10 has a magnetic state that is 3 meV an atom lower, which isn't used.", "method": "Plane-wave PAW DFT in our DFT code. rev-vdW-DF2 made the structures and vibrations, from starts that learned potentials proposed, and r²SCAN+rVV10, optB88-vdW and RPBE are single points on those structures. optB88-vdW is close kin to rev-vdW-DF2, so their agreement shows little, and RPBE has no dispersion, so it binds large fragments too weakly. A star marks what is adsorbed. Each fragment is alone in its cell on a clean face, where a film that grows is crowded and rough. Energies are electronic, with no zero-point energy unless they say so. The slab is Rh64, with its lowest 32 atoms held, in a cell of 1.01 nm² by 25 Å, with a dipole correction. Its k-mesh is 2×2 shifted for structures and 3×3 shifted for energies, which are extrapolated from a Gaussian smearing of 0.2 eV. Each energy had a search for lower electronic states. rev-vdW-DF2's also tested for a magnet, and the other methods have spin only where it found one. Wavenumbers are with the slab held still, so by the reduced mass the stretch of a bond to one of its atoms is too low, by up to about half where that atom is much the lighter. Reactants and products are each at their lowest found, and apart, from runs that aren't among those timed here. Atoms count as bonded within 1.22 times the sum of their covalent radii plus 0.1 Å, and hollows of different stacking aren't told apart.", "search": "The learned potential PET-MAD began 18 scans and 40 guesses with the bonds half made, and refined the lowest, which it also tried at 24 other places. Another learned potential climbed from 32 copies of the lowest tops. DFT tried 3 of the lowest paths, and a lower one may exist. Moves between sites and conformers are taken to be faster than the step. One calculator jumped between all these structures, which is the likely cause of any warning on its trajectory's energy.", "known_errors": ["Against 15 barriers of small molecules on Ru, Rh, Ir and NiAl, derived from measurements (three are those of functionals that match molecular beams, one of them RPBE), the mean absolute error was 0.41 eV (46% of the mean size) in rev-vdW-DF2, 0.50 (55%) in r²SCAN+rVV10, 0.35 (39%) in optB88-vdW and 0.16 (18%) in RPBE. On average rev-vdW-DF2 put the 7 from the gas 0.56 eV (77%) too low, the 5 splittings on the surface 0.29 eV (31%) too low and the 3 recombinations 0.28 eV (22%) too high. In rev-vdW-DF2, 29 differences between them of over 0.2 eV (0.87 on average) were 58% off, and 86% had the right sign. So rev-vdW-DF2 missed our pass mark (0.2 eV and 25%, with differences under 50% off and 85% right in sign). RPBE met it. Trends between faces are barely tested. No measured case had a halogen, a precursor or a large ligand, or was on Mo or a silicide.", "A random 162 steps were searched again on PET-MAD alone, about three times as hard and from another seed. In rev-vdW-DF2 its top was over 0.1 eV lower (about 14% of a typical barrier) in 24, and that much higher in 11. Only 10 of the lower ones were converged saddles that lead to the products, and those were at most 0.5 eV lower.", "As a test of the program alone, VASP made r²SCAN+rVV10 single points on the same structures for 1099 steps of smaller fragments without spin. Its barriers differed from our DFT code's by a mean 0.004 eV (0.6% of their mean size), and by at most 0.03."], "outcome": "The top is a saddle that was converged on DFT's forces, with a negative curvature along its mode. DFT relaxations from its two sides gave the structures before and after it. Those could stop at 0.05 eV/Å, so either may be a shelf and no true minimum.", "top_above_the_reactants_eV": {"rev-vdW-DF2": 0.48, "r²SCAN+rVV10": 0.5, "optB88-vdW": 0.48, "RPBE": 0.26, "range": "0.24 eV, 56% of their mean size (0.02 eV without RPBE)"}, "reaction_energy_eV": {"rev-vdW-DF2": -0.34, "r²SCAN+rVV10": -0.38, "optB88-vdW": -0.32, "RPBE": -0.51, "range": "0.19 eV, 49% of their mean size (0.06 eV without RPBE)", "signs": "agree"}, "rates": {"about": "By transition-state theory, at kT/h over the highest in free energy of the top and the two sides, with no tunnelling, diffusion or count of equivalent paths. Where two fragments meet, a constant is per site, and is to be multiplied by both coverages. The adsorbate's atoms vibrate harmonically on a rigid slab, with imaginary modes and those under 50 cm⁻¹ raised to that, which understates the entropy of what is loosely bound.", "°C": [200, 300, 400], "forward": {"rev-vdW-DF2_zero_point_change_to_the_top_eV": -0.13, "rev-vdW-DF2_prefactor_over_the_top_at_300_°C_per_s": "1.8e+13", "log10_rate_constant_per_s": {"rev-vdW-DF2": [9.4, 10.2, 10.7], "r²SCAN+rVV10": [9.3, 10.0, 10.5], "optB88-vdW": [9.5, 10.2, 10.7], "RPBE": [11.8, 12.1, 12.3], "range": [2.5, 2.1, 1.8], "range_without_RPBE": [0.2, 0.2, 0.2]}}, "backward": {"rev-vdW-DF2_zero_point_change_to_the_top_eV": 0.01, "rev-vdW-DF2_prefactor_over_the_top_at_300_°C_per_s": "6.5e+12", "log10_rate_constant_per_s": {"rev-vdW-DF2": [4.0, 5.6, 6.7], "r²SCAN+rVV10": [3.4, 5.0, 6.2], "optB88-vdW": [4.2, 5.7, 6.8], "RPBE": [4.5, 6.0, 7.0], "range": [1.1, 1.0, 0.8], "range_without_RPBE": [0.8, 0.7, 0.6]}}}, "in_rev-vdW-DF2": {"apart": {"CH3C(O)NCH*": "C to 2 Rh; N to 2 Rh; O to 1 Rh", "CH3C(O)NC*": "C to 3 Rh; O to 1 Rh", "H*": "H to 3 Rh"}, "along_the_path": {"before": {"eV_against_the_top_on_the_structures_mesh": 0.0, "parting_C1–H2_Å": 1.27, "bonded": "C to 3 Rh; H to 1 Rh; O to 1 Rh"}, "top": {"eV_against_the_top_on_the_structures_mesh": 0.0, "parting_C1–H2_Å": 1.35, "bonded": "C to 3 Rh; H to 1 Rh; O to 1 Rh"}, "after": {"eV_against_the_top_on_the_structures_mesh": -0.77, "parting_C1–H2_Å": 3.33, "bonded": "C to 3 Rh; H to 3 Rh; O to 1 Rh"}}, "at_the_top": {"bonds_to_the_slab_Å": {"C1–Rh(s)": [2.04, 2.04, 2.2], "H2–Rh(s)": [1.67], "O9–Rh(s)": [2.06]}, "own_bonds_Å": {"C1–H2": 1.35, "C1–N3": 1.32, "N3–C4": 1.34, "C4–C5": 1.5, "C5–H6": 1.09, "C5–H7": 1.1, "C5–H8": 1.1, "C4–O9": 1.28}, "bader_charge_e": -0.5, "bader_charges_e": {"C1": 0.28, "H2": 0.02, "N3": -1.16, "C4": 1.27, "C5": 0.04, "H6": 0.04, "H7": 0.04, "H8": 0.04, "O9": -1.07}, "work_function_eV": {"clean": 5.43, "with_it": 4.93}, "d_band_centre_of_the_bonded_atoms_when_clean_eV": -1.77, "largest_move_of_a_slab_atom_Å": 0.12, "wavenumbers_cm-1": "20 40 52 135 197 217 251 324 413 459 490 569 638 800 890 1001 1010 1243 1322 1347 1385 1422 1429 1813 2954 3018 3070", "structure_Å": "C1 0.00 0.00 1.44; H2 1.14 0.66 1.73; N3 -0.43 -0.25 2.67; C4 -1.55 -0.91 2.98; C5 -1.84 -1.14 4.43; H6 -1.19 -0.52 5.06; H7 -1.67 -2.20 4.67; H8 -2.90 -0.92 4.64; O9 -2.42 -1.39 2.16; Rh(s) 1.52 0.87 0.12; Rh(s) 0.20 -1.48 0.05; Rh(s) -1.19 0.90 0.06; Rh(s) -2.53 -1.47 0.11"}}, "doubts": ["Some of these results are doubtful; see the notes after them."], "notes_on_the_results": {"doubts": ["On a rigid slab the saddle has no imaginary mode, so its lowest one is left out of the rates."]}, "run_times": ["a search for a fragment's poses with the learned potential PET-MAD (73 atoms): 1,168 s on 16 vCPUs (Intel Xeon).", "a search for a step's saddles with the learned potential PET-MAD (73 atoms): 784 s on 16 vCPUs (AMD EPYC).", "rev-vdW-DF2 search for a saddle and its ends in our DFT code, with the learned potential PET-MAD choosing the steps, 2 runs (73 atoms): 135 to 764 s each on 16 vCPUs (AMD EPYC).", "rev-vdW-DF2 relaxation of a slab in our DFT code (64 atoms): 27 s on 16 vCPUs (AMD EPYC).", "rev-vdW-DF2 single point on a slab in our DFT code, with a search for lower electronic states, 3 runs (64 to 73 atoms): 18 to 308 s each on 16 vCPUs (AMD EPYC).", "r²SCAN+rVV10 single point on a slab in our DFT code, with a search for lower electronic states, 2 runs (64 to 73 atoms): 101 to 208 s each on 16 vCPUs (AMD EPYC, Intel Xeon).", "optB88-vdW single point on a slab in our DFT code, with a search for lower electronic states, 2 runs (64 to 73 atoms): 40 to 107 s each on 16 vCPUs (AMD EPYC).", "RPBE single point on a slab in our DFT code, with a search for lower electronic states, 2 runs (64 to 73 atoms): 29 to 43 s each on 16 vCPUs (AMD EPYC).", "searches for saddles and their ends with a learned potential, and not DFT (73 atoms): 21 s on one shared H100.", "rev-vdW-DF2 force constants of an adsorbate by finite differences in our DFT code, 2 runs (73 atoms): 436 to 493 s each on 16 vCPUs (AMD EPYC)."]}